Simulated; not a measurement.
{"formula": "Na6CdO4", "space_group": "P4_2/nmc", "property": "Bader charges", "method": {"name": "r²SCAN, with Bader's analysis of the density", "program": "our DFT code", "known_error": "In our tests on over 100 crystals, our DFT code's and VASP's mean charges of an element differed by 0.01 e in the median, and by about 0.3 e at most, in perchlorates, where our DFT code's match a calculation with all the electrons."}, "notes": ["A Bader charge is not an oxidation state: in a salt it's usually smaller, and in an alloy it also counts how the atoms share the space.", "Our own script averages the atoms' charges, and gives any maximum of the density on a bond between two like atoms of a non-metal or metalloid to those atoms.", "The remaining notes are on the crystal's structure and ground state.", "The gap of an oxide of Zn, Cd, In or tetravalent Sn in r²SCAN is often half the real one."], "caution": "The crystal's structure or ground state is in some doubt; see the notes after the results.", "structure": {"origin_choice": 2, "cell": {"a": 7.598, "c": 5.471}, "sites": [["Na", "4d", 0.25, 0.25, 0.187], ["Na", "8f", 0.5345, 0.4655, 0.25], ["Cd", "2a", 0.75, 0.25, 0.75], ["O", "8g", 0.25, 0.0083, 0.449]], "relaxed_in": "r²SCAN", "starting_structure": "a calculated one from the Alexandria database"}, "values": {"mean_charges_e": {"Na": 0.83, "Cd": 1.02, "O": -1.5}, "mean_basin_volumes_Å3": {"Na": 9.0, "Cd": 21.3, "O": 20.6}}, "ground_state": {"method": "r²SCAN", "program": "our DFT code", "energy_above_hull_meV_per_atom": 0, "magnetic_order": "none"}, "notes_on_the_results": {"notes": ["The remaining notes are on the crystal's structure and ground state.", "Learned potentials relaxed some other structures of this formula and put them higher, and DFT didn't calculate them, so one may still be lower."]}, "run_times": {"this_property": ["Our DFT code, r²SCAN single point with Bader charges (22 atoms, 175 k-points): 21 s on 4 vCPUs (Intel Xeon)."]}}